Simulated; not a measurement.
{"formula": "SmAsSe", "space_group": "P4/nmm", "property": "Seebeck coefficient against doping and temperature", "of": {"carriers": "holes"}, "method": {"name": "Boltzmann equation at a constant relaxation time, on r²SCAN's bands with spin–orbit coupling", "program": "VASP 6.6.1 and BoltzTraP2 26.3.1", "known_error": "In our tests on six undoped semimetals at 300 K, it had the wrong sign in four, and missed the measured coefficients by 9 to 177 μV/K. In later tests with our DFT code on ScAs and WSi₂, whose bands overlap by over 1 eV, it had the right signs, and missed their small coefficients by up to 7 μV/K. Our only test on a doped crystal whose bands overlap by over 0.1 eV in r²SCAN was Cu₃SbSe₄, which is really a semiconductor, and there it missed measured coefficients by up to 340 μV/K."}, "notes": ["The bands are VASP's, with its own PAW files, since our DFT code can't give spin–orbit coupling with the PAW files that we made to hold 4f in the core. So their gap without the coupling can differ from the ground state's.", "BoltzTraP2 interpolated the bands from 677 k-points that symmetry leaves distinct, and misses further points near the edges by about 27 meV.", "Each mass is that of one parabolic band with as many holes and the same conductivity or Seebeck coefficient. Those are of the holes alone, and count the undoped crystal's own among them.", "While one sign of carrier conducts, the coefficient depends on how the relaxation time changes with energy, and not on its length. The second set of values has scattering in proportion to the density of states, which in doped crystals missed measurements by more, nearly always falling short, and sometimes had the wrong sign. Among undoped semimetals it had the measured sign in CoSi, NbP, NbAs, TaAs and ScAs, but on r²SCAN's bands not in Fe₂VAl.", "Doping only moves the Fermi level in the static crystal's bands, which is crude at 10²¹ per cm³. Phonon drag and polarons are left out, and whether the crystal can be so doped or so heated isn't calculated.", "The remaining notes are on the crystal's structure and ground state.", "A real form can lie above another if it is made at high pressure or temperature. DFT can also misrank two forms, as r²SCAN puts rutile above anatase, and hcp Co above bcc.", "Sm is calculated as trivalent, with its 4f electrons held in the core, so their moment and levels are left out. Its PAW file is pslibrary's, regenerated with an added f projector that was set by agreement with VASP.", "Sm's empty 4f level may really lie below the conduction band, and narrow the gap."], "caution": "Some of these results are doubtful; see the notes after them.", "values": {"seebeck_coefficient_microvolt_per_K": null}, "structure": {"origin_choice": 2, "cell": {"a": 3.957, "c": 8.933}, "sites": [["Sm", "2c", 0.25, 0.25, 0.278], ["As", "2a", 0.75, 0.25, 0], ["Se", "2c", 0.25, 0.25, 0.625]], "relaxed_in": "r²SCAN", "starting_structure": "a calculated one from the Materials Project"}, "ground_state": {"method": "r²SCAN", "program": "our DFT code", "energy_above_hull_meV_per_atom": 35, "magnetic_order_without_4f_moments": "none"}, "notes_on_the_results": {"notes": ["The interpolation misses further points near the edges by about 27 meV, which is more than our check allows. So the figures are only a guide, and aren't counted as this crystal's values.", "The undoped crystal's own electrons and holes change the coefficient by 10 μV/K or more up to 10²¹ per cm³ at 300 K, up to 10²¹ at 600 K and up to 10²¹ at 900 K, and the second set's often at heavier doping and lower temperature too. Those values, of which some even have their sign reversed, hang on the overlap, and on giving electrons and holes the same relaxation time. r²SCAN can close a real gap.", "The bands have an overlap of 0.28 eV, against an overlap of 0.31 eV without spin–orbit coupling. A narrow gap or an overlap can change much with the method, and these results with it. The 4f electrons of Sm are held in the core. That leaves out their moments, which would scatter the carriers, and their levels, which may lie in the gap and trap them.", "Within 0.3 eV of their top, the valence bands have maxima at a point near k = (0.31, 0.11, 0.5) (8 valleys), at a point near k = (0.12, 0.12, 0) (4 valleys, 0.05 eV lower), at a point near k = (0.2, 0.2, 0.5) (4 valleys, 0.06 eV lower), at a point near k = (0.41, 0.05, 0.5) (8 valleys, 0.08 eV lower) and further off at other points. Here k is in the reciprocal axes of the conventional cell. Valleys with a barrier of under 15 meV between them count as one.", "If the real crystal has a gap, even HSE06 may leave it too narrow or closed, since the structure was relaxed without one, which can move the bonds that set it.", "The undoped values hang on the overlap, and the coefficient above all on the assumption that electrons and holes have the same relaxation time. At 300 K the two sets disagree even in its sign, so the bands alone don't settle it.", "The values without an axis are for grains of all orientations side by side. It can conduct under 5% as well along c as it does at best, so the coefficient there is of little use, and a few carriers of the other sign can set it.", "The highest power factor is sought among the dopings of 10¹⁷ to 10²¹ per cm³ that give the coefficient the carriers' own sign, and leave the Fermi level within 0.5 eV of the overlap. At 600 and 900 K it is still rising at one of those limits. At 300, 600 and 900 K its coefficient is under 100 μV/K in size, so the carriers' own conduction of heat would leave a poor thermoelectric.", "The remaining notes are on the crystal's structure and ground state.", "The crystal lies 35 meV per atom above another structure of this formula, one from the Materials Project in space group Pnma."]}, "run_times": {"this_property": ["VASP, r²SCAN single point, 2 runs (6 atoms): 46 s (32 k-points, light settings) and 74 s (144 k-points) on 4 vCPUs (AMD EPYC).", "VASP, r²SCAN single point with band energies (6 atoms, 144 k-points, bands at 553 k-points): 14 min on 4 vCPUs (AMD EPYC).", "VASP, r²SCAN+SOC single point with band energies, 4 runs (6 atoms, 128 k-points): from 5.2 min (bands at 40 k-points) to 12 min (bands at 266 k-points) on 16 vCPUs (AMD EPYC), summing to 38 min.", "BoltzTraP2, band interpolation and Boltzmann transport (6 atoms, 6 bands, 677 irreducible k-points): 21 s on 4 vCPUs (Intel Xeon).", "BoltzTraP2, band interpolation and search for valleys (6 atoms, 6 bands, 677 irreducible k-points): 18 s on 4 vCPUs (Intel Xeon).", "Together these used 11 vCPU-hours."]}}